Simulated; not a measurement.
{"formula": "SnS2", "space_group": "P-3m1", "property": "an error bar on a formation energy", "method": {"name": "BEEF-vdW's ensemble, starting from the crystal as relaxed in r²SCAN+rVV10", "program": "VASP 6.6.1", "settings": {"compare": "elements"}, "run_in": "BEEF-vdW", "as_run": ["Energies in BEEF-vdW, by VASP. Each spread is one standard deviation over its ensemble of functionals, with the structures and densities held.", "The crystal was relaxed again in BEEF-vdW, and its volume grew by 11.0%."], "by_quantity": ["formation energy: BEEF-vdW, with its ensemble's spread"], "in_general": "The crystal, its elements and competing phases are relaxed in BEEF-vdW, a trained functional with an ensemble of variants (Wellendorff et al., 2012). Of our 124 nonmagnetic compounds, 65% had a measured enthalpy within one spread. BEEF-vdW's formation enthalpies were 0.18 eV per atom too shallow for insulators, 0.12 for carbides, nitrides and borides, and about right for intermetallics. The spread misses errors that all variants share, as in NiO. VASP gives the energies, their parts, forces and stresses, and ASE makes the ensemble's members from the parts. Our own scripts step the structures to their minima, take differences between phases, and work out the members' spread and shares."}, "notes": ["Energies in BEEF-vdW, by VASP. Each spread is one standard deviation over its ensemble of functionals, with the structures and densities held.", "It wasn't set against any competing phase."], "caution": "Some of these results are doubtful; see the notes after them.", "structure": {"cell": {"a": 3.661, "c": 5.965}, "sites": [["Sn", "1a", 0, 0, 0], ["S", "2d", "1/3", "2/3", 0.2455]], "relaxed_in": "r²SCAN+rVV10", "starting_structure": "a measured one from the Crystallography Open Database"}, "values": {"formation_energy_in_BEEF-vdW_in_eV_per_atom": "-0.389 (relaxed again to a c axis 7% longer than its ground state's)", "spread_of_the_formation_energy_over_BEEF-vdW's_ensemble_in_eV_per_atom": "0.072 (relaxed again to a c axis 7% longer than its ground state's)"}, "notes_on_the_results": {"notes": ["The crystal was relaxed again in BEEF-vdW, and its volume grew by 11.0%.", "Formation energy: −0.389 eV per atom, with a spread of 0.072, from grey Sn (space group Fd-3m) and orthorhombic S₈ (space group Fddd).", "In BEEF-vdW the crystal relaxed again to a c axis 7% longer than its ground state's. So a difference from a value for the ground state's structure may be partly the structure's."], "on_the_method": {"uncertainty_of_the_calculation": {"formation energy": "0.07 eV per atom"}}}, "run_times": {"this_calculation": ["VASP, BEEF-vdW single point (3 atoms, 75 k-points, light settings): 19 s on 16 vCPUs (AMD EPYC).", "The learned potential PET-OMat, finite-difference Hessian to precondition DFT's relaxation, 3 runs (3 atoms): 7 to 9 s each on 4 vCPUs (AMD EPYC), summing to 23 s.", "VASP, BEEF-vdW relaxation, 3 runs (3 atoms): from 36 s (75 k-points, 3 steps) to 56 s (288 k-points, 3 steps) on 16 vCPUs (AMD EPYC), summing to 2.5 min.", "VASP, BEEF-vdW single point with its error ensemble, 2 runs: 21 s (3 atoms, 288 k-points) and 30 s (2 atoms, 11×11×11 k-mesh) on 16 vCPUs (AMD EPYC).", "VASP, BEEF-vdW single point with its error ensemble (32 atoms, 32 k-points): 2.8 min on 32 vCPUs (AMD EPYC).", "Together these used 2.5 vCPU-hours."]}}